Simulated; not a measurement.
{"formula": "AlVMoO7", "space_group": "Pnma", "property": "spin–orbit splittings at the band edges", "method": {"name": "r²SCAN with spin–orbit coupling", "program": "dft", "known_error": "In our tests on 11 semiconductors with no atom heavier than tellurium, r²SCAN's split-off energies were typically 5% under the measured ones (in Carrier and Wei, arXiv:cond-mat/0403409), while its gaps are usually too narrow, and its spin splittings have had only one test against measurement (Sakano et al., arXiv:1205.3005)."}, "notes": ["The bands, and so the gap, were made self-consistent with spin–orbit coupling, with no atom moved.", "The crystal has an inversion, which with time reversal keeps every level twofold, so no band's spins are split.", "Coordinates of k are in the reciprocal axes of the conventional cell.", "The remaining notes are on the crystal's structure and ground state.", "In our tests on thirteen oxides of pentavalent V, the gap in r²SCAN was from 13% narrower than the measured one to 30% wider, and more often wider."], "values": {"r²SCAN_gap_without_the_coupling_eV": 2.61, "r²SCAN_gap_with_the_coupling_eV": 2.61, "valence_top_at": "near k = (0.33, 0, 0)", "conduction_bottom_at": "Γ", "valence_spin_splitting_meV": 0, "valence_spin_splitting_coefficient_α_eV_Å": 0, "conduction_spin_splitting_meV": 0, "conduction_spin_splitting_coefficient_α_eV_Å": 0}, "structure": {"cell": {"a": 12.788, "b": 5.372, "c": 8.171}, "sites": [["Al", "4c", 0.1123, 0.25, 0.2346], ["V", "4c", 0.0132, 0.25, 0.5695], ["Mo", "4c", 0.3555, 0.25, 0.454], ["O", "4c", 0.0921, 0.25, 0.7177], ["O", "4c", 0.2468, 0.25, 0.322], ["O", "4c", 0.4731, 0.25, 0.3423], ["O", "8d", 0.07, 0.0209, 0.4026], ["O", "8d", 0.1482, 0.008, 0.0848]], "relaxed_in": "r²SCAN", "starting_structure": "a measured one from the Crystallography Open Database"}, "ground_state": {"method": "r²SCAN", "program": "dft", "energy_above_hull_meV_per_atom": 0, "magnetic_order": "none"}, "notes_on_the_results": {"notes": ["Without the coupling, neither edge is a threefold level that lies clear of the other bands, so no split-off energy is given."]}, "run_times": {"this_property": ["r²SCAN+SOC single point with band energies (40 atoms, 24 k-points, with a search for the band edges over many further k-points): 36 s on 16 vCPUs (AMD EPYC)."]}}